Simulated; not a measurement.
{"formula": "CsK4Pd3F12", "space_group": "Im-3", "property": "orbital make-up of the electronic states", "method": {"name": "r²SCAN, with Löwdin's projections of the states", "program": "our DFT code", "known_error": "In our tests on 61 crystals, our DFT code and VASP agreed within 0.05 eV on a centre and 1 point on a share nine times in ten, but another choice of orbitals often changes a share by 10 to 60% of itself, and typically moves a centre by 0.1 eV, or by 0.3 for an early metal's d and 0.7 for a metal's p."}, "notes": ["Our DFT code projects the states on free atoms' orbitals, made orthogonal by Löwdin's method, and our own script averages over energy, so counts and shares are approximate.", "A shell's centre is the mean energy of the middle 80% of its filled states, over all its element's atoms, and its marks are the means around their 10% and 90% points. Its count includes its share of the bonds, so a formally empty shell has one too.", "What a shell has below the lowest energy that is counted, as in the 2s bands of N, O and F, is left out, so its count can be short.", "Energies are from the Fermi level, and states are counted down to −12 eV, or −17 for Cs 5p and K 3p. A shell may have gaps between its marks, so its centre is a mean and needn't be a level. Weight in a distant band can pull a mark far out, and the centre too.", "Densities of states are of both spins, and are converged to about 5%, except beside narrow peaks and in dips. Those at the Fermi level are averaged over about 0.1 eV, so beside a steep edge they take in its tail.", "The empty d shells of Cs and K aren't projected on, though those of Ca, Sr and Ba are. So the other atoms' figures take in part of that weight, and can read up to about a fifth higher than they would beside one of those three.", "The rest of the states lies in shells that aren't named, such as most elements' outer s, or in no orbital, as between the atoms. Most metals' empty p shells aren't projected on, so their neighbours' counts and shares take in part of that weight.", "These states are calculated without spin–orbit coupling, which would split Cs 5p.", "The remaining notes are on the crystal's structure and ground state.", "Without a U, r²SCAN can turn an insulating oxide or halide with moments into a metal.", "r²SCAN can give a metal moments that are too large, or that the real one lacks, and can choose the wrong order."], "caution": "The crystal's structure or ground state is in some doubt; see the notes after the results.", "values": {"filled_shells": {"Cs 5p": {"electrons_per_atom": 5.9, "centre_eV": -7.23, "lower_mark_eV": -7.3, "upper_mark_eV": -7.0}, "K 3p": {"electrons_per_atom": 6.0, "centre_eV": -11.21, "lower_mark_eV": -11.3, "upper_mark_eV": -11.1}, "Pd 4d": {"electrons_per_atom": 8.2, "centre_eV": -1.57, "lower_mark_eV": -5.1, "upper_mark_eV": -0.2}, "F 2p": {"electrons_per_atom": 5.7, "centre_eV": -3.43, "lower_mark_eV": -5.1, "upper_mark_eV": -1.6}}, "states_at_the_fermi_level_per_eV_per_atom": 0.56, "mean_states_per_eV_per_atom_in_ranges_from_the_fermi_level": {"−1.5 to 0 eV": 0.77, "−0.3 to 0 eV": 0.57, "0 to 0.3 eV": 0.17, "0 to 1.5 eV": 0.033}, "shares_at_the_fermi_level_percent": {"Pd 4d": 73, "F 2p": 19, "the rest": 8}, "states_at_the_fermi_level_per_eV_per_atom_of_its_element": {"Pd 4d": 2.71, "F 2p": 0.18}}, "structure": {"cell": {"a": 9.054}, "sites": [["Cs", "2a", 0, 0, 0], ["K", "8c", 0.25, 0.25, 0.25], ["Pd", "6b", 0, 0.5, 0.5], ["F", "24g", 0, 0.147, 0.3416]], "relaxed_in": "r²SCAN", "starting_structure": "a calculated one from the Alexandria database"}, "ground_state": {"method": "r²SCAN", "program": "our DFT code", "energy_above_hull_meV_per_atom": 72, "magnetic_order": "ferromagnetic", "kind_of_order_is_decided_in_this_method": false}, "notes_on_the_results": {"notes": ["Within 1.5 eV of the Fermi level the density of states, per eV and atom and averaged over about 0.1 eV, is highest (3.80) at −0.40 eV. It stays above half of that from −0.53 to −0.28 eV. Within 1.5 eV of the Fermi level it is lowest (0.000) at +1.25 eV.", "The remaining notes are on the crystal's structure and ground state.", "The magnetic order is undecided, since the lowest states are too close to rank with confidence.", "The ground state's Fermi level lies less than 0.1 eV below a gap of about 2.3 eV, with 1 hole between them for every 20 atoms. A functional without exact exchange, or a high symmetry, can spread out a carrier that the real crystal traps."]}, "run_times": {"this_property": ["Our DFT code, r²SCAN single point with density of states (20 atoms, 6×6×6 k-mesh, 10×10×10 k-mesh for the density of states, spin-polarised): 75 s on 16 vCPUs (Intel Xeon)."]}}